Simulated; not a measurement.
{"property": "binding of a point defect to a dislocation", "host": "SiC", "host_structure": "zinc-blende", "dislocation": "Lomer edge dislocation", "burgers_vector": "1/2⟨110⟩, 3.08 Å long", "line": "⟨110⟩", "glide_plane": "{001}", "core": "C core", "form": "5/7 ring (rings as seen along the line)", "defect": "interstitial H", "series": ["Interstitials at the Lomer edge dislocation (C core) in 3C-SiC, by defect", "Interstitial H at the dislocations of 3C-SiC, by dislocation"], "definition": "The defect's energy in the perfect crystal less that at its best place found at the core, each over the same cell without it, so that a positive value means attraction. The defect is defined by the atoms added and removed, and may take any shape. The main value has the Fermi level at the middle of each method's own gap, and on each side the charge that HSE06 makes stable there, among those found. The cores' own bands keep their filling.", "cell": "A periodic cell of 560 atoms, 12.3 Å long along the line, has two straight dislocations of opposite sign. Each lies 15 Å from the nearest other, and the cell was strained to cancel its mean stress, except along the line. The two cores are chemically unlike. One dislocation takes the defect.", "method": "Plane-wave PAW DFT in our DFT code, at 0 K, with no vibrations or spin–orbit coupling. Every run has a cutoff of 330 eV (the middle of its fade, and below the program's default for many elements) and Gaussian smearing of 0.01 eV. r²SCAN relaxed the structures, at its own lattice. The values in HSE06 and a dielectric-dependent r²SCAN hybrid (15.3% exact exchange, which is 1/ε∞ in r²SCAN) are single points on those. Each supercell's energy follows our DFT code's search for lower electronic states, magnetic ones included. The reference is a perfect supercell of 576 atoms with the same length along the line. Forces are under 0.02 eV/Å, at the k-point (¼, ¼, ¼). Charged cells have Kumagai and Oba's correction, with r²SCAN's static permittivity (a mean of 9.8), and the two cells are aligned by the potential at the atoms farthest from the cores. A charge counts only where our own test finds its carriers bound to the defect, and not spread through the cell or along a core. A carrier that only a hybrid's own relaxation would trap is missed.", "search": "At the core the learned potential PET-MAD made 94 relaxations, from unlike hollows and other places and from random leaps. At each charge of the main search another learned potential relaxed 74 starts. DFT relaxed 16 structures: the lowest of those, and at other charges its own lowest and some with a bond opened. The perfect crystal was searched likewise, with 8 in DFT.", "known_errors": "This kind of calculation missed its small check against measurements. In Si, r²SCAN binds neutral O 44% and neutral B 90% more strongly than measured, and neutral Au 53% more weakly, though measurements average over sites. A weaker check of sites, mostly against images of nitride alloys, passed with 9 of 10: in eight cases in GaN, AlN and diamond (four from one experiment) r²SCAN puts the solute on the observed side of the core, as its size alone would, and in GaN it picks the dislocation that gathers more Al, but not the one that gathers more Mg. Binding energies in other hosts, and the charge levels, are unchecked. In 15 repeats, a cell with 1.8 times the atoms changed r²SCAN's binding by 0.025 eV (3%) on average, and by up to 0.08 eV (20%) for a charged dopant in GaAs. In 5, a longer line changed it by 0.016 eV (1%) on average. In 29 random cases, two searches from different seeds, one twice as wide and neither with exchanges of atoms, gave main values within 0.05 eV in 25. For a vacancy and an interstitial in SiC they differed by 0.6 and 0.7 eV (19 and 66%). In 6 cases the energy at some charge differed by over 0.1 eV, so the other charges and the levels are less sure. On 67 bindings in 14 semiconductors, r²SCAN in VASP differed by 0.024 eV (2%) on average, and at most by 0.18 eV (43%), for Cu in InP. That leaves out five in which VASP ended in another spin state, and those in which it gave no value. In 58 tests of r²SCAN, PBEsol and RPBE on small cells, these settings gave forces within 0.5% of those at 600 eV with the default cores.", "doubts": ["Some of these results are doubtful; see the notes after them."], "charge": {"at_the_core": 1, "in_the_perfect_crystal": 1}, "binding_energy_eV": {"r²SCAN": 1.31, "HSE06": 1.26, "dielectric-dependent r²SCAN hybrid": 1.34}, "by_charge": {"+3": {"r²SCAN at the core": "leaves holes in a band", "r²SCAN in the perfect crystal": "not calculated"}, "+1": {"r²SCAN at the core": "1 C at 1.11 Å, 0.0 μB", "r²SCAN in the perfect crystal": "1 C at 1.11 Å, 0.0 μB"}, "0": {"r²SCAN at the core": "1 C at 1.10 Å, 1.0 μB", "r²SCAN in the perfect crystal": "4 Si + 6 C at 1.88–2.21 Å, 1.0 μB, and metastable, as freeing carriers to a band gains 0.22 eV"}, "−1": {"r²SCAN at the core": "2 Si at 1.74 Å, 0.0 μB", "r²SCAN in the perfect crystal": "4 Si + 6 C at 1.81–2.23 Å, 0.0 μB", "binding_eV": {"r²SCAN": 1.12, "HSE06": 1.08}}, "−3": {"r²SCAN at the core": "leaves electrons in a band", "r²SCAN in the perfect crystal": "not calculated"}}, "charge_levels": {"about": "Transitions between the charges that count, in eV above the perfect crystal's valence edge, so with no shallow, hydrogen-like ones. HSE06 has only the charges that r²SCAN makes stable in or near its gap, at the core or in the crystal. The core's are given only within the window in which the clean core stays neutral, as judged by the clean array's bands and by opening a bond to trap two carriers.", "r²SCAN": {"crystal's_gap": 1.72, "in_the_perfect_crystal": {"+1/−1": 1.3}, "window": [0.34, 1.66], "at_the_core": {"+1/0": 1.18, "0/−1": 1.62}, "binding_eV_with_the_Fermi_level_at_the_window's_ends": [1.31, 1.12]}, "HSE06": {"crystal's_gap": 2.23, "in_the_perfect_crystal": {"+1/−1": 1.75}, "window": [0.34, 2.18], "at_the_core": {"+1/0": 1.65, "0/−1": 2.03}, "binding_eV_with_the_Fermi_level_at_the_window's_ends": [1.26, 1.08]}}, "by_place": {"about": "r²SCAN's binding at each unlike place that it relaxed, with the charge +1 there and in the perfect crystal. It leaves out 1 where the defect didn't hold that charge or the other dislocation changed, which may be lower. ", "columns": ["x from the core's middle (Å)", "y", "the clean site's volume (% over the crystal's)", "nearest atoms", "binding (eV)"], "rows": [[-3.1, -0.2, 2.1, "1 C at 1.11 Å"], [1.1, -2.4, 11.1, "1 C at 1.12 Å", 1.24], [4.2, -2.3, 5.4, "1 C at 1.12 Å"], [0.0, 0.0, -0.8, "2 C at 1.28 Å", 0.53]]}, "structures_in_r²SCAN": {"about": "Of the main states. Atoms are given in Å from the guest, with z along the line, and at the core y normal to {001}. The crystal's nearest neighbours are 1.89 Å apart. An interstitial's clean site is the six nearest atoms of the clean cell. A Löwdin charge depends on its basis, and suits only a comparison of the two places.", "clean_core": {"period_ang": 3.08, "in_6.16_ang_of_line": {"rings_of_3_4_5_or_7_atoms": {"5": 4, "7": 4}, "atoms_without_their_four_usual_neighbours": {"C bonded to 1 C and 3 Si": 4}}, "shortest_and_longest_bonds_ang": {"Si–C": [1.79, 2.07], "C–C": [1.64, 1.64]}, "least_and_greatest_bond_angle_deg": [92, 129]}, "at_the_core": {"ang_from_the_core's_middle": 3.1, "side": "level with its middle", "clean_site's_Voronoi_volume_percent_over_the_crystal's": 2.1, "electron's_potential_energy_at_the_clean_site_over_the_far_atoms'_eV": -0.26, "nearest_atoms": "1 C at 1.11 Å", "host_atoms_that_moved_over_0.3_bonds": 0, "Lowdin_charge_e": 0.11, "moment_added_to_the_cell_muB": 0.0, "charge_correction_eV": 0.1, "atoms": ["H 0.00 0.00 0.00", "C -1.03 0.42 0.00", "Si 1.57 -1.08 0.00", "C 2.30 0.59 0.00", "Si -1.12 1.39 1.59", "Si -1.12 1.39 -1.59", "Si -2.22 -0.96 0.00", "Si 1.78 1.62 1.55", "Si 1.78 1.62 -1.56", "C 1.37 -1.99 1.57", "C 1.37 -1.99 -1.57", "C 0.22 2.59 1.54", "C 0.22 2.59 -1.54", "C -0.72 0.23 3.07", "C -0.72 0.23 -3.07", "C -1.90 -2.05 1.53", "C -1.90 -2.05 -1.53", "Si 1.09 -0.81 3.09", "Si 1.09 -0.81 -3.09"]}, "in_the_perfect_crystal": {"nearest_atoms": "1 C at 1.11 Å", "host_atoms_that_moved_over_0.3_bonds": 0, "Lowdin_charge_e": 0.27, "moment_added_to_the_cell_muB": 0.0, "charge_correction_eV": 0.1, "atoms": ["H 0.00 0.00 0.00", "C -0.60 0.58 0.73", "Si -0.66 -1.46 0.83", "Si 1.25 1.27 0.81", "C 0.26 -1.95 -0.74", "Si -1.56 1.25 -0.81", "C 2.05 0.58 -0.75", "C -0.63 0.57 -2.30", "Si 2.06 -1.33 -0.75", "Si -0.63 -1.32 -2.30", "Si 1.16 1.21 -2.30", "Si -1.51 1.19 2.35", "C 0.27 -1.96 2.34", "C 2.05 0.57 2.33", "C -2.43 -1.97 0.79", "Si 2.05 -1.32 2.32"]}}, "notes_on_the_results": {"doubts": ["So whatever happens over about 5 Å from a core may owe more to the cell than to a lone dislocation."]}, "run_times": ["r²SCAN relaxation of the host alone in the dipole's cell, with a search for lower electronic states, in our DFT code (560 atoms): 261 s on 16 vCPUs (AMD EPYC).", "a search of a defect's sites and shapes, with the learned potential PET-MAD, 2 runs (560 to 576 atoms): 278 to 627 s each on 16 vCPUs (AMD EPYC).", "r²SCAN relaxation of the defect in the dipole's cell, with a search for lower electronic states, in our DFT code, 16 runs (561 atoms): 18 to 39 s each on one H100.", "relaxations with a learned potential, and not DFT, 10 runs (561 to 577 atoms): 17 to 27 s each on one shared H100.", "r²SCAN relaxation of the host after the guest has left, in the dipole's cell, with a search for lower electronic states, in our DFT code (560 atoms): 19 s on one H100.", "HSE06 single point of the defect in the dipole's cell, with a search for lower electronic states, in our DFT code, 3 runs (561 atoms): 30 s each on one H100.", "HSE06 single point of the host alone in the dipole's cell, with a search for lower electronic states, in our DFT code (560 atoms): 32 s on one H100.", "r²SCAN relaxation of carriers that the clean core traps, in the dipole's cell, with a search for lower electronic states, in our DFT code, 2 runs (560 atoms): 290 to 336 s each on 16 vCPUs (AMD EPYC).", "dielectric-dependent r²SCAN hybrid single point of the defect in the dipole's cell, with a search for lower electronic states, in our DFT code (561 atoms): 39 s on one H100.", "dielectric-dependent r²SCAN hybrid single point of the host alone in the dipole's cell, with a search for lower electronic states, in our DFT code (560 atoms): 39 s on one H200.", "r²SCAN relaxation of the host alone in the perfect supercell, with a search for lower electronic states, in our DFT code (576 atoms): 245 s on 16 vCPUs (AMD EPYC).", "r²SCAN relaxation of the defect in the perfect supercell, with a search for lower electronic states, in our DFT code, 8 runs (577 atoms): 18 to 57 s each on one H100.", "HSE06 single point of the defect in the perfect supercell, with a search for lower electronic states, in our DFT code, 2 runs (577 atoms): 31 to 34 s each on one H100.", "HSE06 single point of the host alone in the perfect supercell, with a search for lower electronic states, in our DFT code (576 atoms): 29 s on one H200.", "dielectric-dependent r²SCAN hybrid single point of the defect in the perfect supercell, with a search for lower electronic states, in our DFT code (577 atoms): 39 s on one H100.", "dielectric-dependent r²SCAN hybrid single point of the host alone in the perfect supercell, with a search for lower electronic states, in our DFT code (576 atoms): 36 s on one H200."]}